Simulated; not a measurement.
{"formula": "YMn4Ge6", "space_group": "I-42m", "property": "plasma frequency and Fermi velocity", "method": {"name": "r²SCAN", "program": "The DFT code and BoltzTraP2 26.3.1", "known_error": "In our tests on 28 metals, its plasma frequencies missed the measured ones by 13% in the median and were mostly too high, most of all in the magnets Fe and FeSn, at 1.7 and 2.6 times the measured."}, "notes": ["BoltzTraP2 interpolated the bands from 256 irreducible k-points. The sums over the Fermi surface are at 300 K, without spin–orbit coupling, averaged over magnetic domains. The plasma frequency is Drude's, unscreened. All electrons are taken to have one mean free path λ, which isn't calculated. Correlations that make electrons heavier are left out.", "These are the figures of the magnetic order that is given, and can change much with that order.", "The remaining notes are on the crystal's structure and ground state.", "r²SCAN can give a metal moments that are too large, or that the real one lacks, and can choose the wrong order."], "caution": "Some of these results are doubtful; see the notes after them.", "structure": {"cell": {"a": 6.449, "c": 8.828}, "sites": [["Y", "2a", 0, 0, 0], ["Mn", "8i", 0.1586, 0.1586, 0.4172], ["Ge", "4c", 0, 0.5, 0], ["Ge", "8i", 0.1955, 0.1955, 0.6986]], "relaxed_in": "r²SCAN", "starting_structure": "a calculated one from the Open Quantum Materials Database"}, "values": {"plasma_frequency_eV": 1.07, "rms_fermi_velocity_1e5_m_per_s": 1.79, "resistivity_times_mean_free_path_1e-16_ohm_m2": 87.3}, "ground_state": {"method": "r²SCAN", "program": "dft", "energy_above_hull_meV_per_atom": 189, "magnetic_order": "antiferromagnetic"}, "notes_on_the_results": {"notes": ["On their own k-mesh, these sums have 0.23 states per eV and atom at the Fermi level.", "The resistivity times λ is 88.2 × 10⁻¹⁶ Ω m² in the ab plane and 85.6 along c, with a harmonic mean of 87.3.", "In this method it has few carriers, whose number rests on a slight overlap of the bands, so these figures are only rough.", "The remaining notes are on the crystal's structure and ground state.", "In its magnetic order, a distortion shifts atoms by up to 0.04 Å, which is averaged out in the structure that is given."]}, "run_times": {"this_property": ["r²SCAN single point with band energies, 5 runs (22 atoms, 256 k-points, spin-polarised): from 90 s (bands at 42 k-points) to 6.1 min (bands at 320 k-points) on 16 vCPUs (Intel Xeon), summing to 19 min.", "BoltzTraP2, band interpolation and Boltzmann transport, 3 runs (22 atoms, 16 bands): from 4 s (42 irreducible k-points) to 4 s (256 irreducible k-points) on 4 vCPUs (AMD EPYC), summing to 12 s.", "Together these used 5.0 vCPU-hours."]}}